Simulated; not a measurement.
{"formula": "Ca2Ag5Zn2Al", "space_group": "P4/mbm", "property": "orbital make-up of the electronic states", "method": {"name": "r²SCAN, with Löwdin's projections of the states", "program": "our DFT code", "known_error": "In our tests on 61 crystals, our DFT code and VASP agreed within 0.05 eV on a centre and 1 point on a share nine times in ten, but another choice of orbitals often changes a share by 10 to 60% of itself, and typically moves a centre by 0.1 eV, or by 0.3 for an early metal's d and 0.7 for a metal's p."}, "notes": ["Our DFT code projects the states on free atoms' orbitals, made orthogonal by Löwdin's method, and our own script averages over energy, so counts and shares are approximate.", "A shell's centre is the mean energy of the middle 80% of its filled states, over all its element's atoms, and its marks are the means around their 10% and 90% points. Its count includes its share of the bonds, so a formally empty shell has one too.", "In our tests against measurement (in arXiv:1505.05245 and arXiv:2007.11150), r²SCAN put the d states of Zn and Cd 1.6 to 3.2 eV too high.", "Energies are from the Fermi level, and states are counted down to −12 eV, or −17 for Zn 3d and Al 3p. A shell may have gaps between its marks, so its centre is a mean and needn't be a level. Weight in a distant band can pull a mark far out, and the centre too.", "Densities of states are of both spins, and are converged to about 5%, except beside narrow peaks and in dips. Those at the Fermi level are averaged over about 0.1 eV, so beside a steep edge they take in its tail.", "The empty d shell of Ca is projected on for the shares, and not for the counts.", "The d shell of Ca is wide enough to take in part of the neighbours' states, so its weight at the Fermi level can be too high."], "caution": "Some of these results are doubtful; see the notes after them.", "structure": {"cell": {"a": 10.104, "c": 3.826}, "sites": [["Ca", "4g", 0.1776, 0.6776, 0], ["Ag", "2c", 0, 0.5, 0.5], ["Ag", "8j", 0.0581, 0.1979, 0.5], ["Zn", "4g", 0.3791, 0.8791, 0], ["Al", "2a", 0, 0, 0]], "relaxed_in": "r²SCAN", "starting_structure": "a calculated one from the Alexandria database"}, "values": {"filled_shells": {"Ag 4d": {"electrons_per_atom": 9.8, "centre_eV": -5.22, "lower_mark_eV": -6.1, "upper_mark_eV": -4.4}, "Zn 3d": {"electrons_per_atom": 10.0, "centre_eV": -7.77, "lower_mark_eV": -8.0, "upper_mark_eV": -7.1}, "Al 3p": {"electrons_per_atom": 2.8, "centre_eV": -2.87, "lower_mark_eV": -6.0, "upper_mark_eV": -0.5}}, "states_at_the_fermi_level_per_eV_per_atom": 0.37, "mean_states_per_eV_per_atom_in_ranges_from_the_fermi_level": {"−1.5 to 0 eV": 0.34, "−0.3 to 0 eV": 0.37, "0 to 0.3 eV": 0.41, "0 to 1.5 eV": 0.43}, "shares_at_the_fermi_level_percent": {"Ca 3d": 27, "Al 3p": 11, "Ag 4d": 5, "the rest": 56}, "states_at_the_fermi_level_per_eV_per_atom_of_its_element": {"Ca 3d": 0.5, "Ag 4d": 0.04, "Zn 3d": 0.008, "Al 3p": 0.42}}, "ground_state": {"method": "r²SCAN", "program": "our DFT code", "energy_above_hull_meV_per_atom": 93, "magnetic_order": "none"}, "notes_on_the_results": {"notes": ["Within 1.5 eV of the Fermi level the density of states, per eV and atom and averaged over about 0.1 eV, is highest (0.53) at +1.00 eV. Within 1.5 eV of the Fermi level it is lowest (0.23) at −1.05 eV.", "The rest of the states lies in shells that aren't named, such as most elements' outer s, or in no orbital, as between the atoms. At the Fermi level it is so large that the named shells are a poor description. Most metals' empty p shells aren't projected on, so their neighbours' counts and shares take in part of that weight."]}, "run_times": {"this_property": ["Our DFT code, r²SCAN single point with density of states, 2 runs (20 atoms, 144 k-points, 833-point k-mesh for the density of states): 42 to 60 s each on 16 vCPUs (Intel Xeon).", "Of these, the runs added for the analysis of the shells (methods run: r²SCAN) used 11 vCPU-minutes.", "Of these, the runs added for the analysis of the Fermi level (methods run: r²SCAN) used 16 vCPU-minutes.", "A calculation may also rest on runs that weren't added for it."]}}